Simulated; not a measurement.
{"formula": "Mg8InBi6", "space_group": "R-3", "property": "orbital make-up of the electronic states", "method": {"name": "r²SCAN+rVV10, with Löwdin's projections of the states", "program": "our DFT code", "known_error": "In our tests on 61 crystals, our DFT code and VASP agreed within 0.05 eV on a centre and 1 point on a share nine times in ten, but another choice of orbitals often changes a share by 10 to 60% of itself, and typically moves a centre by 0.1 eV, or by 0.3 for an early metal's d and 0.7 for a metal's p."}, "notes": ["Our DFT code projects the states on free atoms' orbitals, made orthogonal by Löwdin's method, and our own script averages over energy, so counts and shares are approximate.", "A shell's centre is the mean energy of the middle 80% of its filled states, over all its element's atoms, and its marks are the means around their 10% and 90% points. Its count includes its share of the bonds, so a formally empty shell has one too.", "Energies are from the Fermi level, and states are counted down to −17 eV. A shell may have gaps between its marks, so its centre is a mean and needn't be a level. Weight in a distant band can pull a mark far out, and the centre too.", "Densities of states are of both spins, and are converged to about 5%, except beside narrow peaks and in dips. Those at the Fermi level are averaged over about 0.1 eV, so beside a steep edge they take in its tail.", "The rest of the states lies in shells that aren't named, such as most elements' outer s, or in no orbital, as between the atoms. Most metals' empty p shells aren't projected on, so their neighbours' counts and shares take in part of that weight.", "These states are calculated without spin–orbit coupling, which would split Bi 6p and In 5p."], "values": {"filled_shells": {"In 5s": {"electrons_per_atom": 1.5, "centre_eV": -4.29, "lower_mark_eV": -7.1, "upper_mark_eV": -0.2}, "In 5p": {"electrons_per_atom": 1.6, "centre_eV": null, "lower_mark_eV": null, "upper_mark_eV": -1.3}, "Bi 6s": {"electrons_per_atom": 1.8, "centre_eV": -10.75, "lower_mark_eV": -11.2, "upper_mark_eV": -8.1}, "Bi 6p": {"electrons_per_atom": 4.6, "centre_eV": -2.21, "lower_mark_eV": -4.3, "upper_mark_eV": -0.6}}, "states_at_the_fermi_level_per_eV_per_atom": 0.28, "mean_states_per_eV_per_atom_in_ranges_from_the_fermi_level": {"−1.5 to 0 eV": 0.53, "−0.3 to 0 eV": 0.33, "0 to 0.3 eV": 0.18, "0 to 1.5 eV": 0.13}, "shares_at_the_fermi_level_percent": {"Bi 6p": 58, "In 5s": 22, "Bi 6s": 1, "In 5p": 1, "the rest": 18}, "states_at_the_fermi_level_per_eV_per_atom_of_its_element": {"In 5s": 0.93, "In 5p": 0.028, "Bi 6s": 0.007, "Bi 6p": 0.4}}, "structure": {"cell": {"a": 8.118, "c": 22.272}, "sites": [["Mg", "6c", 0, 0, 0.3349], ["Mg", "18f", 0.0052, 0.3245, 0.1237], ["In", "3a", 0, 0, 0], ["Bi", "18f", 0.0046, 0.3467, 0.9249]], "relaxed_in": "r²SCAN+rVV10", "starting_structure": "a calculated one from the Alexandria database"}, "ground_state": {"method": "r²SCAN+rVV10", "program": "our DFT code", "energy_above_hull_meV_per_atom": 30, "magnetic_order": "none"}, "notes_on_the_results": {"notes": ["Part of In 5p lies far down, among the s bands, which pull its lower mark down to −10.9 eV, and can pull its centre too, which comes out at −4.24 eV, so neither is given as a value.", "Within 1.5 eV of the Fermi level the density of states, per eV and atom and averaged over about 0.1 eV, is highest (0.78) at −0.85 eV. It stays above half of that from −2.78 to −0.48 eV, which reaches beyond those 1.5 eV. Unaveraged, it is under 0.002, as in a gap or a very light band, from about +0.53 to +0.98 eV.", "The remaining notes are on the crystal's structure and ground state.", "The ground state's Fermi level lies about 0.5 eV below a gap of about 0.5 eV, with 1 hole between them for every 15 atoms.", "Spin–orbit coupling takes the ground state's density of states at the Fermi level from 0.28 to 0.35 per eV per atom."]}, "run_times": {"this_property": ["Our DFT code, r²SCAN+rVV10 single point with density of states (15 atoms, 6×6×6 k-mesh, 10×10×10 k-mesh for the density of states): 68 s on 16 vCPUs (Intel Xeon)."]}}